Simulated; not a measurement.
{"material": "amorphous Si₅₅Al₃₆Zr₉ oxide", "nominal_atomic_percent": {"Al": 12.77, "O": 64.54, "Si": 19.5, "Zr": 3.19}, "how_its_cells_were_made": "The learned potential PET-MAD-S 1.6 cooled 6 melts of about 100 atoms (starting temperature 3700 to 4200 K) at 81 to 93 K/ps, with its pressure corrected to DFT's, to 45% of their starting temperature, and then to 300 K in a few ps. VASP, in r²SCAN+rVV10 without spin, then relaxed each glass's atoms and volume at 0 K. Springs kept the hot anions from pairing. So fast a quench leaves more disorder than a real glass has, and the composition may really crystallise or unmix.", "cell": "Number 4 of 6. One cell's values scatter about the glass's.", "atoms_in_the_cell": {"Al": 12, "O": 64, "Si": 19, "Zr": 4}, "structure": {"method": "A learned potential's quench, last relaxed in r²SCAN+rVV10 by our DFT code.", "cubic_cell_side_angstrom": 11.067, "positions_angstrom": {"Al": [[10.32, 0.54, 7.79], [6.75, 1.52, 1.2], [1.75, 9.82, 8.28], [4.79, 10.84, 1.2], [5.33, 1.22, 7.71], [8.35, 6.19, 1.1], [7.41, 6.96, 7.56], [7.82, 5.24, 4.85], [5.67, 2.99, 9.68], [3.63, 7.67, 1.17], [0.29, 5.19, 11.02], [10.33, 6.44, 2.73]], "O": [[6.11, 10.79, 7.68], [6.8, 9.04, 2.52], [4.52, 1.71, 9.3], [2.66, 3.7, 6.56], [3.55, 10.97, 0.03], [8.48, 9.1, 4.41], [9.58, 2.92, 10.65], [9.64, 0.3, 10.75], [5.19, 6.92, 1.77], [8.65, 0.25, 8.03], [7.63, 7.22, 11.02], [8.43, 1.71, 1.62], [9.35, 9.78, 2.04], [7.98, 8.96, 6.94], [2.75, 5.78, 8.72], [6.36, 11.04, 0.59], [4.34, 9.21, 1.94], [8.72, 7.05, 8.67], [2.46, 2.05, 2.15], [3.75, 7.01, 10.66], [10.41, 8.1, 5.77], [4.31, 3.9, 1.83], [7.87, 3.79, 5.84], [10.06, 5.7, 1.09], [1.78, 7.65, 4.69], [0.12, 10.37, 8.95], [10.84, 2.1, 8.35], [6.2, 5.45, 4.27], [0.72, 5.52, 3.56], [0.02, 7.99, 2.64], [6.47, 2.69, 8.08], [2.11, 1.42, 5.28], [0.53, 10.53, 3.25], [8.09, 6.79, 5.84], [5.2, 4.66, 9.81], [7.53, 9.35, 9.42], [8.62, 7.21, 2.58], [5.02, 1.36, 2.24], [9.79, 8.66, 10.44], [9.44, 5.22, 3.95], [1.1, 6.7, 7.01], [1.47, 9.36, 6.65], [3.89, 2.94, 4.2], [5.89, 7.55, 8.22], [7.27, 4.94, 1.52], [2.66, 0.19, 8.58], [3.44, 5.7, 4.02], [0.53, 9.86, 0.66], [2.13, 2.0, 10.55], [6.76, 5.25, 7.65], [5.07, 7.79, 4.24], [11.02, 4.49, 6.01], [8.79, 3.8, 8.34], [2.3, 8.46, 9.13], [10.58, 0.43, 6.08], [10.92, 2.9, 3.91], [1.23, 4.04, 0.81], [4.47, 1.76, 6.39], [4.52, 6.09, 6.28], [1.08, 6.65, 10.61], [0.08, 1.7, 1.27], [0.06, 4.51, 9.3], [6.27, 2.88, 0.2], [2.38, 7.09, 2.14]], "Si": [[10.06, 3.25, 9.14], [3.16, 0.9, 9.91], [7.5, 3.82, 7.4], [11.0, 9.52, 2.16], [2.12, 6.53, 3.6], [1.48, 2.47, 0.91], [9.66, 1.64, 0.61], [8.83, 8.29, 5.73], [10.56, 10.07, 10.48], [3.93, 2.56, 2.65], [2.36, 7.01, 9.76], [7.54, 10.18, 8.04], [3.27, 2.48, 5.64], [8.35, 8.81, 2.83], [8.39, 8.07, 9.88], [10.8, 4.38, 4.44], [5.45, 8.23, 2.74], [4.83, 6.19, 4.71], [0.95, 7.99, 6.05]], "Zr": [[5.53, 4.98, 0.8], [0.4, 1.01, 4.49], [4.81, 6.02, 8.22], [1.27, 4.82, 7.47]]}}, "density": {"method": "The volume that VASP's r²SCAN+rVV10 gave after the learned potential's quench.", "known_error": "It was 4% from the measured density (root mean square) in 45 oxide glasses and dense films.", "g_per_cm3": 2.75}, "thermal_conductivity": {"method": "Calculated by the harmonic theory of Allen and Feldman, in r²SCAN+rVV10 without spin, by our plane-wave PAW DFT code. That relaxed the cell's atoms again at its volume, to 0.003 eV/Å, and found its force constants by perturbation theory, at 500 eV and Γ. They were interpolated to 4×4×4 wavevectors, with the long-ranged forces of the Born charges. A mode's diffusivity sums its couplings to the others by the heat flux, and we gave that sum's delta function a Gaussian's standard deviation of 1.5 meV, which is four spacings of the lower half of the modes. The modes have Bose–Einstein statistics, and the structure is frozen at every temperature. Anharmonicity, the long free paths of sound waves, any electrons' heat and a film's interfaces are left out.", "known_error": "It usually reads low, and it failed its check on films. For about 55 bulk oxide glasses at room temperature, it gave a median 0.8 of the measured value, and 0.65 to 1.1 for eight in ten. About a quarter of those were measured as diffusivities, which we multiplied by our own heat capacities. For 19 oxide and nitride films the median was 0.8 too, but that range was 0.5 to 1.6, and it predicted the changes between one laboratory's films no better than assuming none. In–Zn and In–Ga–Zn oxides read 0.45 to 0.75, and no oxide of Hf or Zr could be checked. Other temperatures are nearly unchecked, and the cold values can be much lower still, as Si₃N₄'s was at 100 K.", "at_300_k_w_per_m_k": 0.877, "along_x_y_and_z_at_300_k_w_per_m_k": [0.974, 0.803, 0.854], "by_temperature_w_per_m_k": {"100 K": 0.447, "150 K": 0.615, "200 K": 0.73, "250 K": 0.814, "300 K": 0.877, "400 K": 0.963, "500 K": 1.02, "600 K": 1.05}}, "dielectric_response": {"method": "Perturbation theory in r²SCAN+rVV10 by our DFT code, on a shifted 2×2×2 mesh, with the ions' part from the harmonic modes at Γ. One soft mode can dominate that part in a cell.", "known_error": "These weren't themselves checked against measurements. In 356 oxide cells both constants were a median 2% above those of a method in VASP, whose static constant erred by about 25% against measured oxides. That one was 1.6 to 1.8 times too high for five of nine films with much La or Zr, and only 0.4 to 0.6 of the four highest measured constants, those of Nb₂O₅, SrTa₂O₆, LaLuO₃ and a bismuth borate.", "electronic_dielectric_constant": 2.52, "static_dielectric_constant": 5.68, "mean_born_charges_e": {"Al": 2.69, "O": -1.74, "Si": 3.27, "Zr": 4.26}}, "run_times": ["r²SCAN+rVV10 relaxation, perturbation theory with a field and Allen–Feldman sums in our DFT code (99 atoms): 486 s on 16 vCPUs (AMD EPYC)."]}